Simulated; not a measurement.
{"formula": "LaY2Cu2Ga2", "space_group": "R-3m", "property": "relaxed structure and formation energy", "method": {"name": "r²SCAN", "program": "dft", "known_error": "On alloys and other crystals with few anions or none in our tests, it missed measured formation enthalpies by 0.05 eV per atom and volumes by 1.5% on average. Its competing phases and elements may have used any of our builds. Put on one zero, their energies agreed within 0.13 meV per atom in nine of ten, but about one magnetic run in fifty ended in another state."}, "notes": ["A learned potential took the relaxation's first steps, and DFT finished it. No distortion of lower symmetry was looked for, except any that an order of spins or orbitals brings, so the crystal may be unstable against one.", "The hull is built from a list of measured and predicted phases of these elements, in the same method. Most of those were relaxed by a learned potential and then loosely by DFT, which in a few left the potential's cell as it was.", "In our tests the cohesive energies of 22 transition metals missed by 0.4 eV per atom on average, and a compound carries its elements' errors in proportion.", "The states at the Fermi level are averaged over about 0.1 eV.", "The formation energy is relative to double hcp La, hcp Y (ferromagnetic in r²SCAN, unlike the real metal; the moments lower that metal by about 40 meV per Y atom), fcc Cu and α-Ga.", "Our list of phases has no other structure of this formula, so none was compared."], "values": {"formation_energy_eV_per_atom": -0.451, "energy_above_hull_meV_per_atom": 72, "cohesive_energy_eV_per_atom": 4.11, "band_gap_eV": 0.0, "states_at_fermi_level_per_eV_per_atom": 0.39, "unenhanced_sommerfeld_coefficient_mJ_per_K2_per_mol_of_atoms": 0.91, "density_g_per_cm3": 6.09, "volume_Å3_per_atom": 22.7, "magnetic_order": "none", "dimensions_of_bonding": 3, "is_polar": false, "nearest_neighbours_Å": {"Cu–Ga": 2.55, "Y–Ga": 2.9, "La–Cu": 3.29}, "neighbours": {"La": "6 Cu at 3.29 Å, 6 Ga at 3.33 Å and 2 Y at 3.54 Å", "Y": "4 Ga (3 at 2.90 and 1 at 3.72 Å), 3 Cu at 2.94 Å, 3 Y at 3.45 Å and 1 La at 3.54 Å", "Cu": "3 Ga at 2.55 Å, 3 Y at 2.94 Å and 3 La at 3.29 Å", "Ga": "3 Cu at 2.55 Å, 4 Y (3 at 2.90 and 1 at 3.72 Å) and 3 La at 3.33 Å"}, "lowest_mixture_of_other_formulas": [{"formula": "La2Y3Ga4", "space_group": "P2_1/c", "share_of_atoms": 0.429, "formation_energy_eV_per_atom": -0.686, "structure_is_from": "Alexandria"}, {"formula": "YCuGa", "space_group": "Pnma", "share_of_atoms": 0.286, "formation_energy_eV_per_atom": -0.58, "structure_is_from": "Alexandria"}, {"formula": "YCu2", "space_group": "Imma", "share_of_atoms": 0.143, "formation_energy_eV_per_atom": -0.244, "structure_is_from": "the Materials Project"}, {"formula": "LaCu2", "space_group": "P6/mmm", "share_of_atoms": 0.143, "formation_energy_eV_per_atom": -0.195, "structure_is_from": "the Materials Project"}], "energy_above_that_mixture_meV_per_atom": 72}, "structure": {"cell": {"a": 4.417, "c": 28.221}, "sites": [["La", "3a", 0, 0, 0], ["Y", "6c", 0, 0, 0.1254], ["Cu", "6c", 0, 0, 0.407], ["Ga", "6c", 0, 0, 0.2572]], "relaxed_in": "r²SCAN", "before_relaxation": {"source": "a calculated one from the Alexandria database", "space_group": "R-3m", "cell": {"a": 4.453, "c": 28.087}, "sites": [["La", "3a", 0, 0, 0], ["Y", "6c", 0, 0, 0.1255], ["Cu", "6c", 0, 0, 0.4063], ["Ga", "6c", 0, 0, 0.2576]]}}, "notes_on_the_results": {"notes": ["No lower state came from starting with parallel or opposed spins."]}, "run_times": {"relaxation_and_ground_state": ["The learned potential PET-MAD, first guess at the structure, which DFT may not use (7 atoms): 16 s on 4 vCPUs (AMD EPYC).", "r²SCAN single point, 9 runs: from 4 s (7 atoms, 256 k-points, light settings) to 26 s (14 atoms, 128 k-points, spin-polarised, light settings) on 4 vCPUs (AMD EPYC), summing to 1.8 min.", "r²SCAN single point, 2 runs (14 atoms, 128 k-points, spin-polarised, light settings): 17 to 23 s each on 16 vCPUs (AMD EPYC).", "r²SCAN relaxation (7 atoms, 338 k-points, 6 steps): 10 s on 16 vCPUs (AMD EPYC).", "r²SCAN single point with band energies (7 atoms, 338 k-points, bands at 156 k-points): 18 s on 4 vCPUs (AMD EPYC).", "Together these used 23 vCPU-minutes."]}}